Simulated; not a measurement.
{"formula": "ScFe2CoC", "space_group": "P4/mmm", "property": "magnetic ground state among collinear orders", "method": {"name": "r²SCAN", "program": "dft", "known_error": "On metals of V to Ni other than oxides and halides in our tests, it told rightly whether a magnet has a net moment or is an antiferromagnet in 82 of 96, made strong magnets' net moments 14% too large on average, and gave moments to 13 of 22 that have no magnetic order. Its competing phases and elements may have used any of our builds. Put on one zero, their energies agreed within 0.13 meV per atom in nine of ten, but about one magnetic run in fifty ended in another state."}, "notes": ["The moments are spins alone, and a site's is that within a sphere whose radius is about 0.4 of its atom's shortest bond.", "Moments that are too large can reverse the polarisation's sign, as they do in iron.", "r²SCAN puts the magnetic metals Cr, Fe and Co too low in energy beside many of their compounds, so one that has been made can seem unstable, most of all where that element is among its competing phases.", "In our tests r²SCAN made most magnetic metals' net moments too large, a few by over half. A weak moment can be several times too large, and even a large one may not be real."], "caution": "Some of these results are doubtful; see the notes after them.", "values": {"magnetic_order": "ferrimagnetic", "kind_of_order_is_decided_in_this_method": false, "net_moment_μB_per_formula_unit": 1.51, "magnetisation_T": 0.3, "site_moments_μB": {"Sc": -0.1, "Fe": [2.01, -1.79], "Co": 1.44}, "spin_polarisation_at_fermi_level_percent": -41, "list_of_orders": [{"order": "the ground state's order (spins opposed in half of the Co–Fe pairs at 2.74 Å, all of the Fe–Fe pairs at 2.75 Å and none at 3.84 Å)", "energy_meV_per_magnetic_atom": -4.4}, {"order": "Co opposed to Fe (spins opposed in all of the Co–Fe pairs at 2.74 Å, none of the Fe–Fe pairs at 2.75 Å and none at 3.84 Å)", "energy_meV_per_magnetic_atom": 0}, {"order": "spins opposed in half of the Co–Fe pairs at 2.74 Å, half of the Fe–Fe pairs at 2.75 Å and all at 3.84 Å", "energy_meV_per_magnetic_atom": 1.9}]}, "structure": {"cell": {"a": 3.901, "c": 3.866}, "sites": [["Sc", "1a", 0, 0, 0], ["Fe", "2e", 0, 0.5, 0.5], ["Co", "1c", 0.5, 0.5, 0], ["C", "1d", 0.5, 0.5, 0.5]], "relaxed_in": "r²SCAN", "starting_structure": "a calculated one from the Alexandria database"}, "ground_state": {"method": "r²SCAN", "program": "dft", "energy_above_hull_meV_per_atom": 285}, "notes_on_the_results": {"notes": ["By their coarse meshes of k-points, the list's energies can be several meV off.", "The polarisation is averaged over about 0.1 eV, and is negative since it favours the minority spin.", "The magnetic order is undecided, since the lowest states are too close to rank with confidence. One of them has opposed spins and no net moment, and the values are for another. Spins are opposed in half of the Co–Fe pairs at 2.75 Å and in all of the Fe–Fe pairs at 2.76 Å.", "This is the lowest state found from 14 collinear starts. The list's distances and energies, per Fe or Co atom, are from rougher runs with fewer k-points, on the structure relaxed from parallel spins. With the two compared states relaxed and with the full k-points, this state lies 6.0 meV per Fe or Co atom below the state that parallel spins led to. Some spins of a parallel start turned over by themselves, so there is no relaxed parallel state to compare with. The list leaves out further states, from +10.1 up.", "By our own fit to the orders' energies, the couplings compete. So a non-collinear order, which this search leaves out, may be lower.", "In its magnetic order, a distortion strains the crystal by up to 0.5%, which is averaged out in the structure that is given."]}}